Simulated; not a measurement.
{"formula": "Sc3Ag", "space_group": "Immm", "property": "relaxed structure and formation energy", "method": {"name": "r²SCAN", "program": "dft", "known_error": "On alloys and other crystals with few anions or none in our tests, it missed measured formation enthalpies by 0.05 eV per atom and volumes by 1.5% on average. Its competing phases and elements may have used any of our builds. Put on one zero, their energies agreed within 0.13 meV per atom in nine of ten, but about one magnetic run in fifty ended in another state."}, "notes": ["A learned potential took the relaxation's first steps, and DFT finished it. No distortion of lower symmetry was looked for, except any that an order of spins or orbitals brings, so the crystal may be unstable against one.", "The hull is built from a list of measured and predicted phases of these elements, in the same method. Most of those were relaxed by a learned potential and then loosely by DFT, which in a few left the potential's cell as it was.", "In our tests the cohesive energies of 22 transition metals missed by 0.4 eV per atom on average, and a compound carries its elements' errors in proportion.", "The states at the Fermi level are averaged over about 0.1 eV.", "A label such as Sc1 counts that element's sites, in the structure's order.", "The formation energy is relative to hcp Sc (ferromagnetic in r²SCAN, unlike the real metal; the moments lower that metal by about 40 meV per Sc atom) and fcc Ag."], "structure": {"cell": {"a": 3.502, "b": 4.907, "c": 10.358}, "sites": [["Sc", "2a", 0, 0, 0], ["Sc", "4j", 0.5, 0, 0.28], ["Ag", "2c", 0.5, 0.5, 0]], "relaxed_in": "r²SCAN", "before_relaxation": {"source": "a calculated one from the Alexandria database", "space_group": "Immm", "cell": {"a": 3.499, "b": 4.912, "c": 10.371}, "sites": [["Sc", "2a", 0, 0, 0], ["Sc", "4j", 0.5, 0, 0.2771], ["Ag", "2c", 0.5, 0.5, 0]]}}, "values": {"formation_energy_eV_per_atom": -0.097, "energy_above_hull_meV_per_atom": 49, "cohesive_energy_eV_per_atom": 3.84, "band_gap_eV": 0.0, "states_at_fermi_level_per_eV_per_atom": 1.08, "unenhanced_sommerfeld_coefficient_mJ_per_K2_per_mol_of_atoms": 2.54, "density_g_per_cm3": 4.53, "volume_Å3_per_atom": 22.25, "magnetic_order": "none", "dimensions_of_bonding": 3, "is_polar": false, "nearest_neighbours_Å": {"Sc–Ag": 2.87}, "neighbours": {"Sc1": "4 Ag at 3.01 Å and 10 Sc (4 at 3.35, 4 at 3.39 and 2 at 3.50 Å)", "Sc2": "2 Ag at 2.87 Å and 10 Sc at 3.08 to 3.50 Å", "Ag": "8 Sc (4 at 2.87 and 4 at 3.01 Å) [cube]"}, "shortest_distances_of_other_pairs_Å": {"Ag–Ag": 3.5}, "lowest_mixture_of_other_formulas": [{"formula": "Sc2Ag", "space_group": "Fd-3m", "share_of_atoms": 0.75, "formation_energy_eV_per_atom": -0.195, "structure_is_from": "Alexandria"}, {"formula": "Sc", "share_of_atoms": 0.25}], "energy_above_that_mixture_meV_per_atom": 49}, "notes_on_the_results": {"notes": ["Another structure of this formula, one from Alexandria in space group Imma, lies 32 meV per atom below the crystal. That structure has a formation energy of −0.130 eV per atom and 22.3 Å³ per atom, and is listed with 8 atoms in its primitive cell. On its own mesh of k-points, that structure's gap is zero in r²SCAN.", "No lower state came from starting with parallel or opposed spins."]}, "run_times": {"relaxation_and_ground_state": ["The learned potential PET-MAD, first guess at the structure, which DFT may not use (4 atoms): 21 s on 4 vCPUs (Intel Xeon).", "r²SCAN single point, 14 runs: from 6 s (4 atoms, 480 k-points, light settings) to 18 s (8 atoms, 180 k-points, spin-polarised, light settings) on 4 vCPUs, summing to 2.6 min.", "r²SCAN single point, 2 runs (8 atoms, 240 k-points, spin-polarised, light settings): 7 to 8 s each on 16 vCPUs (AMD EPYC).", "r²SCAN relaxation (4 atoms, 432 k-points, 6 steps): 13 s on 4 vCPUs (AMD EPYC).", "r²SCAN relaxation (4 atoms, 2,560 k-points, 4 steps): 12 s on 16 vCPUs (AMD EPYC).", "r²SCAN single point with band energies (4 atoms, 480 k-points, bands at 408 k-points): 14 s on 4 vCPUs (AMD EPYC).", "Together these used 21 vCPU-minutes."]}}